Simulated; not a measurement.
{"formula": "LiCu2AsSe4", "space_group": "I-42m", "property": "spin–orbit splittings at the band edges", "method": {"name": "r²SCAN with spin–orbit coupling", "program": "dft", "known_error": "In our tests on 11 semiconductors with no atom heavier than tellurium, r²SCAN's split-off energies were typically 5% under the measured ones (in Carrier and Wei, arXiv:cond-mat/0403409), while its gaps are usually too narrow, and its spin splittings have had only one test against measurement (Sakano et al., arXiv:1205.3005)."}, "notes": ["The bands, and so the gap, were made self-consistent with spin–orbit coupling, with no atom moved.", "The remaining notes are on the crystal's structure and ground state.", "r²SCAN puts Cu's and Ag's filled d levels too high, so such a compound's gap is typically 0.6 to 1.1 eV too narrow, and can close."], "caution": "Some of these results are doubtful; see the notes after them.", "structure": {"cell": {"a": 5.751, "c": 10.728}, "sites": [["Li", "2a", 0, 0, 0], ["Cu", "4d", 0, 0.5, 0.25], ["As", "2b", 0, 0, 0.5], ["Se", "8i", 0.2364, 0.2364, 0.3672]], "relaxed_in": "r²SCAN", "starting_structure": "a calculated one from the Alexandria database"}, "values": {"r²SCAN_gap_without_the_coupling_eV": 0.23, "r²SCAN_gap_with_the_coupling_eV": 0.18, "valence_top_at": "Γ", "conduction_bottom_at": "Γ", "valence_split_off_energy_eV": 0.15, "valence_spin_splitting_meV": 0, "valence_spin_splitting_coefficient_α_eV_Å": 0.18, "conduction_spin_splitting_meV": 0, "conduction_spin_splitting_coefficient_α_eV_Å": 0.23}, "ground_state": {"method": "r²SCAN", "program": "dft", "energy_above_hull_meV_per_atom": 11, "magnetic_order": "none"}, "notes_on_the_results": {"notes": ["In so narrow a gap the coupling may have inverted the bands, which this calculation doesn't check.", "r²SCAN's gap with the coupling, 0.18 eV, is well under HSE06's with spin–orbit coupling, 0.84, which can make the spin splittings many times too large.", "Without the coupling, the valence edge at Γ has three levels within 21 meV. With it, the second pair of levels there lies 24 meV lower than the first, and the third 167 meV lower. That fits one threefold level which the crystal field has split, with a split-off energy of 154 meV, though the levels' orbitals weren't examined.", "Without the coupling, the conduction edge isn't a threefold level that lies clear of the other bands, so it gets no split-off energy.", "Spins at the valence edge: the band's two branches lie within 1 meV of each other. Near Γ they part by 2αk, with a linear coefficient α of 0.18 eV Å across [0 0 1] and next to nothing along it. The spins turn the opposite way to k as k goes round the point, in Dresselhaus's pattern. Their component along any one axis makes up at most 50% of their squared length, with each direction of k weighted by its splitting squared. Rashba's pattern makes up 0% of the spins' squared length, with the same weights.", "Spins at the conduction edge: the band's two branches lie within 1 meV of each other. Near Γ they part by 2αk, with a linear coefficient α of 0.23 eV Å across [0 0 1] and next to nothing along it. The spins turn the opposite way to k as k goes round the point, in Dresselhaus's pattern. Their component along any one axis makes up at most 50% of their squared length, with each direction of k weighted by its splitting squared. Rashba's pattern makes up 0% of the spins' squared length, with the same weights."]}, "run_times": {"this_property": ["r²SCAN+SOC single point with band energies (8 atoms, 5×5×5 k-mesh, with a search for the band edges over many further k-points): 61 s on 16 vCPUs (Intel Xeon)."]}}